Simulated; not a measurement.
{"formula": "Mn2CoInN", "space_group": "P4/mmm", "property": "optical response and colour of a metal", "method": {"name": "r²SCAN", "program": "dft", "known_error": "In our tests on 21 metals, its reflectance near 633 nm missed the measured one by 4 percentage points in the median, but by 19 to 28 in copper, TiN and AuAl₂, and in an earlier test by 38 in VN."}, "notes": ["The spectrum is that of independent particles, without local fields or spin–orbit coupling. The free electrons' damping isn't calculated, but taken as 0.1 eV. The transitions between bands are smeared by 0.1 eV, and their lifetimes, which would smooth peaks and dips, are left out.", "A reflectance is a flat surface's at normal incidence, and the colour is that of its mirror reflection in daylight. They and ε are means over polarisations. The film is free-standing and has that mean ε, and the sunlight is AM1.5G. The sphere is far smaller than the wavelength, and a value for a range is a mean over photon energy.", "These are the figures of the magnetic order that is given, and can change much with that order. The plasma energy and colour can be far off if the moments are false. Its magnetic order, with its orbitals, has less symmetry than the structure, and so adds to any difference between polarisations. Domains, or warmth, would average that part out.", "The lowest plasmon is taken as the first energy at which ε₁ rises through zero with an ε₂ under 2, or under 5 if that zero is sharp. The strongest peak of energy loss can lie far higher. Over 8 eV ε₁ often grazes zero, so the plasmon can be many eV wide, and another zero could have counted. Its energy hasn't been tested against measurement.", "The remaining notes are on the crystal's structure and ground state.", "r²SCAN can give a metal moments that are too large, or that the real one lacks, and can choose the wrong order.", "r²SCAN's large moments on Mn made several metals' volumes over 5% too large in our tests."], "caution": "The crystal's structure or ground state is in some doubt; see the notes after the results.", "structure": {"cell": {"a": 3.99, "c": 4.022}, "sites": [["Mn", "2e", 0, 0.5, 0.5], ["Co", "1a", 0, 0, 0], ["In", "1c", 0.5, 0.5, 0], ["N", "1b", 0, 0, 0.5]], "relaxed_in": "r²SCAN", "starting_structure": "a calculated one from the Alexandria database"}, "values": {"unscreened_plasma_energy_of_free_electrons_eV": 2.02, "polarisation_of_plasmon_and_onset": "across c", "lowest_plasmon_eV": 14.67, "interband_onset_eV": null, "reflectance_percent": {"450 nm": 44, "550 nm": 46, "633 nm": 48, "650 nm": 49}, "permittivity_at_633_nm": {"ε1": 2.3, "ε2": 17}, "interband_ε2": {"0.5 eV": 50, "0.75 eV": 33, "1 eV": 31, "1.25 eV": 25, "1.5 eV": 25, "2 eV": 16, "3 eV": 14, "5 eV": 7.7}, "colour_CIELAB": {"L*": 73, "a*": 2, "b*": 1, "C*": 2}, "sunlight_absorbed_by_an_opaque_piece_percent": 49, "daylight_through_a_10_nm_film_percent": 29, "width_of_hyperbolic_range_eV": null, "absorption_of_a_small_sphere_in_water_um2_per_um3": {"400 to 700 nm": 15, "700 to 1350 nm": 5.1}, "mean_interband_ε2_from_800_to_2500_nm": 31}, "ground_state": {"method": "r²SCAN", "program": "dft", "energy_above_hull_meV_per_atom": 140, "magnetic_order": "antiferromagnetic"}, "notes_on_the_results": {"notes": ["The free electrons' plasma energy is 2.02 eV (2.0 across c and 1.9 along c). The plasmon is given for light polarised across c, where the crystal conducts best. That polarisation's ε₁ first rises through zero at 0.20 eV, but with an ε₂ of 92 that is too damped to count as a plasmon. The lowest zero that is sharp, or has little loss, is the plasmon at 14.67 eV.", "For light polarised across c, the ε₂ of the transitions between bands is already over 1 at 0.3 eV, the lowest energy that is looked at, so no onset is given. A clear window, in which it stays under 1 just above the plasmon, is looked for only where the plasmon lies under 5 eV.", "At 633 nm, depending on the polarisation, it reflects 51% across c and 43% along c, a contrast of 9 points by the unrounded values.", "The absorption of a small sphere of it in water has no strong, clear peak between 0.5 and 5 eV, but rises to 66 μm² per μm³ by 5 eV. The sphere's plasmon needs ε₁ near −3.5 and a small ε₂.", "From 3.91 eV to 4.45 eV, ε₁ is negative for one polarisation and positive for another, and that is the widest of several such stretches. But to count as hyperbolic it has to be larger in size than ε₂ in both, and no such range is 0.05 eV wide. Within that stretch it comes nearest at 4.22 eV, where ε is 0.80 + 10i across c and −1.0 + 12i along c.", "The order of its spins splits polarisations that the structure makes alike, so its contrast between polarisations and any hyperbolic range may owe something to that order, and aren't given as values.", "The remaining notes are on the crystal's structure and ground state.", "In its magnetic order, a distortion strains the crystal by up to 2.8%, which is averaged out in the structure that is given."]}, "run_times": {"this_property": ["r²SCAN single point with independent-particle optics (10 atoms, 864 k-points, 137 bands, k·p interpolation between the k-points, spin-polarised): 3.8 min on 16 vCPUs (Intel Xeon)."]}}